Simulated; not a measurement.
{"formula": "CaGeSiO5", "space_group": "C2/c", "property": "point defect", "of": {"defect": "O vacancy", "site": ["O", "8f", 0.1887, 0.433, 0.9148]}, "method": {"name": "r²SCAN supercell at one k-point, searched from several starting structures in PBEsol, corrected for its size, and set against HSE06's band edges", "program": "VASP 6.6.1, with our DFT code for the band edges and the permittivity, and pydefect 0.10.1 for the correction", "known_error": "Seven anion vacancies' levels were 0.6 eV from measured ones on average; formation energies were 0.5 eV off for Schottky and Frenkel pairs, nearly all in halides, and a like calculation of neutral oxygen vacancies was 0.8 eV off."}, "notes": ["The remaining notes are on the crystal's structure and ground state.", "The gap in r²SCAN is typically 20 to 30% too narrow, by our tests."], "caution": "Some of these results are doubtful; see the notes after them.", "structure": {"cell": {"a": 6.483, "b": 8.606, "c": 6.767, "beta": 113.52}, "sites": [["Ca", "4e", 0, 0.3326, 0.25], ["Ge", "4a", 0, 0, 0], ["Si", "4e", 0, 0.6843, 0.25], ["O", "4e", 0, 0.0714, 0.25], ["O", "8f", 0.1014, 0.2063, 0.6121], ["O", "8f", 0.1887, 0.433, 0.9148]], "relaxed_in": "r²SCAN", "starting_structure": "a calculated one from the Open Quantum Materials Database"}, "values": {"host_band_gap_eV": 5.72, "stable_charges": [2, 0, -1, -2], "transition_levels": [{"charges": "+2/0", "above_valence_band_eV": 3.66, "below_conduction_band_eV": 2.06}, {"charges": "0/-1", "above_valence_band_eV": 5.32, "below_conduction_band_eV": 0.4}, {"charges": "-1/-2", "above_valence_band_eV": 5.49, "below_conduction_band_eV": 0.24}], "formation_energy_with_fermi_level_at_valence_band_top_eV": {"+2": -4.33, "+1": -0.17, "0": 2.98, "-1": 8.3, "-2": 13.79}, "formation_energy_with_fermi_level_in_mid_gap_eV": 1.39, "growth_for_these_energies": {"favours_the_defect": "most", "chemical_potentials_from_elements_at_0_K_eV": {"O": -2.78}, "in_equilibrium_with": ["elemental Ge", "solid CaSiO₃ from the Materials Project"]}, "opposite_growth": {"chemical_potentials_from_elements_at_0_K_eV": {"O": -1.1}, "in_equilibrium_with": ["O₂ gas at 1000 K and 1 bar"], "adds_to_formation_energy_eV": 1.68}, "unpaired_electrons": {"+2": 0, "0": 0, "-1": 1, "-2": 0}, "capture_of_a_carrier": {"charge_before": 0, "captures": "hole", "zero_phonon_line_eV": 3.16, "relaxation_energy_eV": 1.78, "mean_phonon_energy_meV": 49, "huang_rhys_factor": null, "classical_barrier_to_nonradiative_capture_eV": 0.27, "emission_peak_if_radiative_eV": 1.38, "emission_width_at_300_K_eV": 0.81}}, "ground_state": {"method": "r²SCAN", "program": "our DFT code", "energy_above_hull_meV_per_atom": 0, "magnetic_order": "none"}, "notes_on_the_results": {"notes": ["Charges from +2 to −2 were calculated, in a supercell of 80 atoms whose images lie 9.6 Å apart. There, at one mean-value k-point, away from Γ, VASP relaxed 16 defect structures with PBEsol, and then, with r²SCAN, the best at each charge that the defect held. A relaxation stops, often at its first step in the second functional, once it is predicted to gain under 4 meV more in the first or 8 meV in the second, and that gain is counted. One that runs out of steps may have up to 50 meV left. The size correction (after Kumagai and Oba) uses a static permittivity of 9.5 to 11.9 by axis. Of three sites it is on the one that is lowest at a charge of +2, by 0.56 and 1.69 eV in PBEsol. Its other charges were started only there, and on another site its levels may differ.", "Aligned by the mean electrostatic potential, HSE06's valence-band top lies 0.87 eV below r²SCAN's, and its conduction-band bottom 0.32 eV above r²SCAN's, whose gap is 4.53 eV with the supercell's settings. Unless it is said below, a deep level stays put while those edges move, so its depth changes by that edge's shift.", "The level (+2/0) takes more than one electron at once (negative U), and there the charge +1 lies 0.50 eV higher.", "At a charge of +2, its nearest Si (at first 1.63 Å away) moves about 0.95 Å outwards, and its nearest Ge (at first 1.95 Å away) moves about 0.35 Å outwards. At a charge of 0, its nearest Si (at first 1.63 Å away) moves about 0.85 Å outwards, and its nearest Ge (at first 1.95 Å away) moves about 0.7 Å inwards. At a charge of −1, with one unpaired electron and 42% of the atoms' spin on one Ge, its nearest Si (at first 1.63 Å away) moves about 0.85 Å outwards, and its nearest Ge (at first 1.95 Å away) moves about 0.7 Å inwards. At a charge of −2, its nearest Si (at first 1.63 Å away) moves about 0.1 Å inwards, and its nearest Ge (at first 1.95 Å away) moves about 0.25 Å inwards.", "At a charge of 0 the defect can capture a hole from the valence-band top, which frees 3.16 eV. The atoms then move, by 7.9 amu^½ Å in mass-weighted distance, and give 1.78 eV to phonons, so the emission peaks at 1.38 eV. Of that relaxation, 0.41 eV is the correction for the cell's size, mostly for the ions' polarisation beyond it. The motion and its forces are only those within the cell. By the forces that set off that motion, the phonons' mean energy is 49 meV, and so the Huang–Rhys factor is 37. That makes the band 0.69 eV wide at half its height in the cold, and 0.81 eV at 300 K. The two states' parabolas cross 0.27 eV up, which is the classical barrier to capture without light. Any error in HSE06's gap passes into these energies. This capture is at the level (+1/0), 3.16 eV above the valence-band top and 2.56 eV below the conduction-band bottom. That isn't among the levels above, since the state at a charge of +1 misses being stable by 0.50 eV where it comes nearest. In that state, with one unpaired electron and 39% of the atoms' spin on one Ge, one Si atom nearby moves 1.0 Å away from the site, and then has 4 O at 1.61 to 1.71 Å. Stiff modes rule the phonons' mean energy, and far softer ones the atoms' motion, so that Huang–Rhys factor can't be trusted. The hole is taken from its band's edge, though by this method it first traps itself in this crystal, by 0.95 eV, which would lower the zero-phonon line by as much. In our tests in GaN, this method's emission peaks were 0.15 to 0.9 eV too low.", "That near the conduction-band bottom, and at so high a charge, (−1/−2) may not lie in the gap at all, given the error of the correction for the cell's size.", "O₂ is taken as no richer than at 1000 K and 1 bar, and all else is at 0 K. With the Fermi level less than 2.17 eV above the valence-band top its energy is below zero, so it would form until it had pushed the Fermi level back.", "The level (−1/−2) lies inside r²SCAN's own conduction band, and would leave the gap if it moved with that edge to HSE06's. By this method, the last electron at a charge of −1 and −2 is bound hardly more deeply, if at all, than one that traps itself in the perfect crystal, which gains 0.30 eV with its self-interaction avoided. So it may belong or pass to the host, and those charges may not be stable. The charge −1 is stable by only 0.08 eV, which is within this method's error, so it may not be stable at all. Only the nearest neighbours are listed, so longer bonds may be left out. HSE06 often makes so wide a gap too narrow, by a few tenths of an eV or, in the widest, by over 2 eV, so levels may lie further from one edge or both than is given, and one just inside the true gap may be missed. The edges' error also passes into the formation energies of charged states, and of those with a shallow or localised carrier."]}, "run_times": {"this_property": ["Our DFT code, r²SCAN single point (16 atoms, 63 k-points): 8 s on 4 vCPUs (AMD EPYC).", "Our DFT code, HSE06 single point with band energies (16 atoms, 30 k-points, bands at 1 k-point): 46 s on 16 vCPUs (AMD EPYC).", "Our DFT code, r²SCAN single point with band energies (16 atoms, 135 k-points, bands at 4 k-points): 15 s on 4 vCPUs (AMD EPYC).", "Our DFT code, r²SCAN DFPT Γ-point phonons, permittivity and Born charges with their ground state (16 atoms, 63 k-points, further k-points of its own for the field's response): 18 s on 16 vCPUs (AMD EPYC).", "pydefect, finite-size charge corrections, 18 runs: 2 to 3 s each on 4 vCPUs (AMD EPYC), summing to 41 s.", "Its runs, timed or not, include those on the perfect crystal, and any on an element, but not those behind its hull of competing phases."]}}